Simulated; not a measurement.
{"series": "Ru(Me-amd)2(CO)2* → Ru(CH3NC(CH3)NCH2)(Me-amd)(CO)2* + H* (Me-amd is N,N'-dimethylacetamidinate, C4H9N2), on the clean faces of conductors", "what_changes": "the face", "about": "These values are gathered from the members' own records, and the series may have further members that aren't given here. A pair of members is compared in the methods that have both. The methods disagree on it if two put it in opposite orders, each by more than any stated margin, and it's otherwise too close to tell if one is within that margin. Signs are counted likewise. A percentage is null where the mean size is within the margin. Agreement between methods doesn't show that they're right.", "quantities": [{"quantity": "the reaction's energy, in eV", "methods_and_checks": ["Plane-wave PAW DFT. rev-vdW-DF2 made the structures and vibrations, from starts that learned potentials proposed, and r²SCAN+rVV10, optB88-vdW and RPBE are single points on those structures. optB88-vdW is close kin to rev-vdW-DF2, so their agreement shows little, and RPBE has no dispersion, so it binds large fragments too weakly. A star marks what is adsorbed. Each fragment is alone in its cell on a clean face, where a film that grows is crowded and rough. Energies are electronic, with no zero-point energy unless they say so. Against 9 binding energies of H, O and small molecules on Ru, Rh and Ir, derived from measurements, the mean absolute error was 0.33 eV (29% of the mean size) in rev-vdW-DF2, 0.49 (43%) in r²SCAN+rVV10, 0.33 (29%) in optB88-vdW and 0.29 (25%) in RPBE. In rev-vdW-DF2, all of them were too strong. RPBE's error is mostly that of NH₃ and two alkanes, which it binds too weakly or not at all. In rev-vdW-DF2, 7 differences between them of over 0.2 eV (0.61 on average) were 25% off, and 100% had the right sign. So rev-vdW-DF2 missed our pass mark (0.2 eV and 25%, with differences under 50% off and 85% right in sign). Trends between faces are barely tested. No measured case had a halogen, a precursor or a large ligand, or was on Mo or a compound. In all 26 whole reactions that were checked against tabulated enthalpies (of metal halides, carbonyls and RuO₄), all four methods put the way from the gaseous precursor to the film too far uphill, by a mean 1.6 to 1.9 eV a molecule (47% to 57% of the mean size). Their spread doesn't show this error, and how it's shared among the steps is unknown."], "members": [{"member": "CsCl-type RuSi(110)", "note": "Ru(Me-amd)2(CO)2* is taken as it lands from the gas, with no full bond from its Ru to the slab. A form with one may be much lower, and may be the one in which it lands on another face.", "rev-vdW-DF2": -1.45, "r²SCAN+rVV10": -1.49, "optB88-vdW": -1.35, "RPBE": -0.57}, {"member": "Ru(0001)", "rev-vdW-DF2": -0.48, "r²SCAN+rVV10": -0.49, "optB88-vdW": -0.4, "RPBE": -0.42}, {"member": "Ru(10-11)", "rev-vdW-DF2": -0.61, "r²SCAN+rVV10": -0.7, "optB88-vdW": -0.41, "RPBE": -0.25}, {"member": "Ru(10-15)", "note": "Ru(Me-amd)2(CO)2* is taken as it lands from the gas, with no full bond from its Ru to the slab. A form with one may be much lower, and may be the one in which it lands on another face.", "rev-vdW-DF2": -0.29, "r²SCAN+rVV10": -0.34, "optB88-vdW": -0.24, "RPBE": -0.15}, {"member": "RuAl(100)", "note": "Ru(Me-amd)2(CO)2* is taken as it lands from the gas, with no full bond from its Ru to the slab. A form with one may be much lower, and may be the one in which it lands on another face.", "rev-vdW-DF2": -1.89, "r²SCAN+rVV10": -1.74, "optB88-vdW": -1.97, "RPBE": -1.55}, {"member": "RuAl(110)", "rev-vdW-DF2": -0.76, "r²SCAN+rVV10": -0.97, "optB88-vdW": -0.6, "RPBE": -0.89}], "agreement": {"margin": 0.05, "all methods but RPBE": {"on_each_member's_sign": {"agree": 6, "disagree": 0}, "on_each_pair's_order": {"agree": 14, "disagree": 0, "too_close_to_tell": 1}}, "all methods": {"on_each_member's_sign": {"agree": 6, "disagree": 0}, "on_each_pair's_order": {"agree": 13, "disagree": 2}}, "r²SCAN+rVV10 against rev-vdW-DF2": {"on_each_member's_sign": {"agree": 6, "disagree": 0}, "on_each_pair's_order": {"agree": 15, "disagree": 0}, "mean_difference": -0.0417, "mean_absolute_difference_as_percent_of_the_mean_size": 10.0, "mean_absolute_difference_in_changes_between_members_as_percent_of_their_mean_size": 18.5}, "optB88-vdW against rev-vdW-DF2": {"on_each_member's_sign": {"agree": 6, "disagree": 0}, "on_each_pair's_order": {"agree": 14, "disagree": 0, "too_close_to_tell": 1}, "mean_difference": 0.085, "mean_absolute_difference_as_percent_of_the_mean_size": 12.2, "mean_absolute_difference_in_changes_between_members_as_percent_of_their_mean_size": 15.8}, "RPBE against rev-vdW-DF2": {"on_each_member's_sign": {"agree": 6, "disagree": 0}, "on_each_pair's_order": {"agree": 13, "disagree": 2}, "mean_difference": 0.275, "mean_absolute_difference_as_percent_of_the_mean_size": 34.9, "mean_absolute_difference_in_changes_between_members_as_percent_of_their_mean_size": 55.6}}}, {"quantity": "the barrier, as the rise from the reactants to the highest of them, the top and the products, in eV", "methods_and_checks": ["Plane-wave PAW DFT. rev-vdW-DF2 made the structures and vibrations, from starts that learned potentials proposed, and r²SCAN+rVV10, optB88-vdW and RPBE are single points on those structures. optB88-vdW is close kin to rev-vdW-DF2, so their agreement shows little, and RPBE has no dispersion, so it binds large fragments too weakly. A star marks what is adsorbed. Each fragment is alone in its cell on a clean face, where a film that grows is crowded and rough. Energies are electronic, with no zero-point energy unless they say so. Against 15 barriers of small molecules on Ru, Rh, Ir and NiAl, derived from measurements (three are those of functionals that match molecular beams, one of them RPBE), the mean absolute error was 0.41 eV (46% of the mean size) in rev-vdW-DF2, 0.50 (55%) in r²SCAN+rVV10, 0.35 (39%) in optB88-vdW and 0.16 (18%) in RPBE. On average rev-vdW-DF2 put the 7 from the gas 0.56 eV (77%) too low, the 5 splittings on the surface 0.29 eV (31%) too low and the 3 recombinations 0.28 eV (22%) too high. In rev-vdW-DF2, 29 differences between them of over 0.2 eV (0.87 on average) were 58% off, and 86% had the right sign. So rev-vdW-DF2 missed our pass mark (0.2 eV and 25%, with differences under 50% off and 85% right in sign). RPBE met it. Trends between faces are barely tested. No measured case had a halogen, a precursor or a large ligand, or was on Mo or a silicide. In all 26 whole reactions that were checked against tabulated enthalpies (of metal halides, carbonyls and RuO₄), all four methods put the way from the gaseous precursor to the film too far uphill, by a mean 1.6 to 1.9 eV a molecule (47% to 57% of the mean size). Their spread doesn't show this error, and how it's shared among the steps is unknown."], "members": [{"member": "CsCl-type RuSi(110)", "note": "Ru(Me-amd)2(CO)2* is taken as it lands from the gas, with no full bond from its Ru to the slab. A form with one may be much lower, and may be the one in which it lands on another face. ", "rev-vdW-DF2": 1.01, "r²SCAN+rVV10": 1.07, "optB88-vdW": 1.05, "RPBE": 1.31}, {"member": "Ru(0001)", "rev-vdW-DF2": 0.41, "r²SCAN+rVV10": 0.45, "optB88-vdW": 0.49, "RPBE": 0.46}, {"member": "Ru(10-11)", "rev-vdW-DF2": 0.35, "r²SCAN+rVV10": 0.3, "optB88-vdW": 0.53, "RPBE": 0.69}, {"member": "Ru(10-15)", "note": "Ru(Me-amd)2(CO)2* is taken as it lands from the gas, with no full bond from its Ru to the slab. A form with one may be much lower, and may be the one in which it lands on another face.", "rev-vdW-DF2": 0.73, "r²SCAN+rVV10": 0.82, "optB88-vdW": 0.87, "RPBE": 0.93}, {"member": "RuAl(100)", "note": "Ru(Me-amd)2(CO)2* is taken as it lands from the gas, with no full bond from its Ru to the slab. A form with one may be much lower, and may be the one in which it lands on another face.", "rev-vdW-DF2": 1.59, "r²SCAN+rVV10": 1.66, "optB88-vdW": 1.7, "RPBE": 1.6}, {"member": "RuAl(110)", "rev-vdW-DF2": 0.3, "r²SCAN+rVV10": 0.3, "optB88-vdW": 0.39, "RPBE": 0.38}], "agreement": {"margin": 0.05, "all methods but RPBE": {"on_each_member's_sign": {"agree": 6, "disagree": 0}, "on_each_pair's_order": {"agree": 13, "disagree": 0, "too_close_to_tell": 2}}, "all methods": {"on_each_member's_sign": {"agree": 6, "disagree": 0}, "on_each_pair's_order": {"agree": 13, "disagree": 1, "too_close_to_tell": 1}}, "r²SCAN+rVV10 against rev-vdW-DF2": {"on_each_member's_sign": {"agree": 6, "disagree": 0}, "on_each_pair's_order": {"agree": 14, "disagree": 0, "too_close_to_tell": 1}, "mean_difference": 0.035, "mean_absolute_difference_as_percent_of_the_mean_size": 7.1, "mean_absolute_difference_in_changes_between_members_as_percent_of_their_mean_size": 10.6}, "optB88-vdW against rev-vdW-DF2": {"on_each_member's_sign": {"agree": 6, "disagree": 0}, "on_each_pair's_order": {"agree": 13, "disagree": 0, "too_close_to_tell": 2}, "mean_difference": 0.107, "mean_absolute_difference_as_percent_of_the_mean_size": 14.6, "mean_absolute_difference_in_changes_between_members_as_percent_of_their_mean_size": 10.3}, "RPBE against rev-vdW-DF2": {"on_each_member's_sign": {"agree": 6, "disagree": 0}, "on_each_pair's_order": {"agree": 13, "disagree": 1, "too_close_to_tell": 1}, "mean_difference": 0.163, "mean_absolute_difference_as_percent_of_the_mean_size": 22.3, "mean_absolute_difference_in_changes_between_members_as_percent_of_their_mean_size": 28.8}}}]}